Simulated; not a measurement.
{"formula": "Fe2PuCl8", "space_group": "C2/m", "property": "effective masses", "method": {"name": "r²SCAN+U+rVV10 without spin–orbit coupling or phonons, as the bare bands' conductivity masses, averaged over each edge's carriers at 300 K", "program": "The DFT code and BoltzTraP2 26.3.1"}, "notes": ["A carrier's mass is the harmonic mean over directions.", "The distance to the next band is the least at one k-point, among the states within 0.1 eV of the edge.", "The moments are held in their order, which a real crystal may have lost at 300 K. Another order, even of nearly the same energy, can halve or double a heavy mass.", "Values are capped at 50 mₑ. A heavier mass is only rough, and the interpolation's noise can make it far too light.", "These masses can depend strongly on the U, and with the same U two codes differed by a quarter in one of our tests. Real carriers in such a crystal may hop as small polarons, which are left out.", "In reality an actinide's 5f bands are much changed by spin–orbit coupling and by correlation, which are left out, so the figures for any edge that is made of them are only a rough guide.", "The remaining notes are on the crystal's structure and ground state.", "A partly filled 5f shell has several states in r²SCAN, and a calculation can end in one that is up to 0.1 eV per atom above the lowest, with another gap and another ranking of the magnetic orders.", "r²SCAN puts the filled 5f levels of plutonium too high and the empty ones too low, so the real gap may be much wider than r²SCAN's, as it was by 1.5 to 2 eV in our tests of three dioxides.", "r²SCAN+U+rVV10 can choose the wrong magnetic order, or give one to a crystal that really has none."], "caution": "Some of these results are doubtful; see the notes after them.", "values": {"electron_mass_mₑ": 10, "electron_masses_by_direction_mₑ": {"along c": 3.4, "along b": "over 50", "normal to the bc plane": "over 50"}, "electron_density_of_states_mass_mₑ": 9.4, "effective_density_of_conduction_states_at_300_K_per_cm3": 7.2e+20, "distance_to_the_next_conduction_band_of_its_spin_eV": 0.22, "hole_mass_mₑ": 19, "hole_masses_by_direction_mₑ": {"along c": 8.4, "along b": 29, "normal to the bc plane": "over 50"}, "hole_density_of_states_mass_mₑ": 12, "effective_density_of_valence_states_at_300_K_per_cm3": 1.1e+21, "distance_to_the_next_valence_band_of_its_spin_eV": 0.0}, "structure": {"cell": {"a": 12.88, "b": 7.372, "c": 6.24, "beta": 93.21}, "sites": [["Fe", "4i", 0.1866, 0, 0.6306], ["Pu", "2a", 0, 0, 0], ["Cl", "4i", 0.1729, 0, 0.2563], ["Cl", "4i", 0.3474, 0, 0.7555], ["Cl", "8j", 0.084, 0.2386, 0.7446]], "relaxed_in": "r²SCAN+U+rVV10 (U = 2.5 eV on Fe)", "starting_structure": "a calculated one from the Alexandria database"}, "ground_state": {"method": "r²SCAN+U+rVV10", "program": "dft", "energy_above_hull_meV_per_atom": 114, "magnetic_order": "antiferromagnetic"}, "notes_on_the_results": {"notes": ["Electrons: 3.41 mₑ along c, 220 along b and over 100000 normal to the bc plane, with a harmonic mean of 10.1. Their density-of-states mass, with all bands and valleys, is 9.37 mₑ. At the edge's own wavevector, the next band of its spin lies 0.38 eV higher. Among the states within 0.1 eV of the edge, that vertical distance falls to about 0.22 eV.", "Holes: 8.37 mₑ along c, 29.0 along b and 2900 normal to the bc plane, with a harmonic mean of 19.4. Their density-of-states mass, with all bands and valleys, is 12.3 mₑ. At the edge's own wavevector, the next band of its spin lies 0.10 eV lower. Among the states within 0.1 eV of the edge, that vertical distance falls to zero.", "The real crystal may be a metal, without these band edges.", "The magnetic cell is twice as large as the crystal's primitive cell. That folds the bands, so the next band can be the same one, brought from another wavevector.", "The remaining notes are on the crystal's structure and ground state.", "The crystal's relaxation moved far from the starting structure.", "The ground state's moments on plutonium are the spins alone, without the orbital moments that spin–orbit coupling brings. The real moments on plutonium, and their order, may be quite different, or they may vanish."], "on_the_method": {"known_error": "We have no test on magnets or on bands as narrow as its electrons' and holes', whose masses depend strongly on the functional and the U, and whose real carriers often hop as small polarons."}}, "run_times": {"this_property": ["r²SCAN+U+rVV10 single point with band energies, 5 runs (22 atoms, 72 k-points, spin-polarised): from 69 s (bands at 2 k-points) to 7.2 min (bands at 320 k-points) on 16 vCPUs (Intel Xeon), summing to 21 min.", "BoltzTraP2, band interpolation and Boltzmann transport (22 atoms, 10 bands, 175 irreducible k-points): 4 s on 4 vCPUs (AMD EPYC).", "Together these used 5.6 vCPU-hours."]}}